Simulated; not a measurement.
{"formula": "LuP5O14", "space_group": "C2/c", "property": "electric field gradients and quadrupole couplings", "method": {"name": "r²SCAN", "program": "dft", "known_error": "In our tests on 74 crystals, 83 quadrupole couplings of various elements lay typically 10% from the measured ones, and within 25% four times in five, though small ones can be far off."}, "notes": ["The gradients are for atoms at rest. Vzz is the tensor's principal value of largest size. A coupling is the size of eQVzz/h, for the isotope's tabulated quadrupole moment Q (Stone, IAEA, INDC(NDS)-0833, 2021). A site's number counts its element's sites in the structure's order.", "Spin–orbit coupling is left out, which can move the gradients at and beside Lu. In our tests it moved some heavy elements' by next to nothing, and Bi's in Bi₂Se₃ by over half.", "The remaining notes are on the crystal's structure and ground state.", "The gap in r²SCAN is typically 20 to 30% too narrow, by our tests."], "caution": "Some of these results are doubtful; see the notes after them.", "structure": {"cell": {"a": 12.843, "b": 12.714, "c": 12.36, "beta": 91.34}, "sites": [["Lu", "4e", 0, 0.0188, 0.25], ["Lu", "4e", 0, 0.4684, 0.25], ["P", "8f", 0.0242, 0.3506, 0.5343], ["P", "8f", 0.1446, 0.0345, 0.9991], ["P", "8f", 0.1496, 0.1684, 0.603], ["P", "8f", 0.1745, 0.2474, 0.2609], ["P", "8f", 0.1831, 0.3645, 0.8903], ["O", "8f", 0.0246, 0.401, 0.4274], ["O", "8f", 0.06, 0.4049, 0.6347], ["O", "8f", 0.0766, 0.0657, 0.0888], ["O", "8f", 0.0863, 0.2412, 0.5228], ["O", "8f", 0.0905, 0.1281, 0.6938], ["O", "8f", 0.0916, 0.3026, 0.943], ["O", "8f", 0.1098, 0.0397, 0.8854], ["O", "8f", 0.1133, 0.1531, 0.2862], ["O", "8f", 0.1245, 0.348, 0.2314], ["O", "8f", 0.1535, 0.4539, 0.8216], ["O", "8f", 0.1928, 0.0824, 0.5251], ["O", "8f", 0.244, 0.2742, 0.8346], ["O", "8f", 0.2466, 0.2366, 0.6355], ["O", "8f", 0.2499, 0.3967, 0.9932]], "relaxed_in": "r²SCAN", "starting_structure": "a measured one from the Crystallography Open Database"}, "values": {"sites": {"Lu1": {"Vzz_1e21_V_per_m2": 7.97, "asymmetry": 0.52, "isotope": "175Lu", "quadrupole_coupling_size_MHz": 672, "highest_NQR_line_MHz": 140}, "Lu2": {"Vzz_1e21_V_per_m2": 5.23, "asymmetry": 0.91, "isotope": "175Lu", "quadrupole_coupling_size_MHz": 441, "highest_NQR_line_MHz": 86.1}, "P1": {"Vzz_1e21_V_per_m2": -9.22, "asymmetry": 0.38}, "P2": {"Vzz_1e21_V_per_m2": -9.2, "asymmetry": 0.44}, "P3": {"Vzz_1e21_V_per_m2": -4.89, "asymmetry": 0.12}, "P4": {"Vzz_1e21_V_per_m2": -9.11, "asymmetry": 0.55}, "P5": {"Vzz_1e21_V_per_m2": -4.9, "asymmetry": 0.16}, "O1": {"Vzz_1e21_V_per_m2": 9.11, "asymmetry": 0.1, "Vzz_axis": "towards a neighbouring P", "isotope": "17O", "quadrupole_coupling_size_MHz": 5.64, "highest_NQR_line_MHz": 1.69}, "O2": {"Vzz_1e21_V_per_m2": 8.62, "asymmetry": 0.19, "Vzz_axis": "towards a neighbouring P", "isotope": "17O", "quadrupole_coupling_size_MHz": 5.33, "highest_NQR_line_MHz": 1.59}, "O3": {"Vzz_1e21_V_per_m2": 8.65, "asymmetry": 0.09, "Vzz_axis": "towards a neighbouring P", "isotope": "17O", "quadrupole_coupling_size_MHz": 5.35, "highest_NQR_line_MHz": 1.6}, "O4": {"Vzz_1e21_V_per_m2": 14.0, "asymmetry": 0.3, "Vzz_axis": "at 22° to its shortest bond (to P)", "isotope": "17O", "quadrupole_coupling_size_MHz": 8.67, "highest_NQR_line_MHz": 2.56}, "O5": {"Vzz_1e21_V_per_m2": 7.99, "asymmetry": 0.12, "Vzz_axis": "towards a neighbouring P", "isotope": "17O", "quadrupole_coupling_size_MHz": 4.95, "highest_NQR_line_MHz": 1.48}, "O6": {"Vzz_1e21_V_per_m2": 13.0, "asymmetry": 0.57, "Vzz_axis": "at 26° to its shortest bond (to P)", "isotope": "17O", "quadrupole_coupling_size_MHz": 8.07, "highest_NQR_line_MHz": 2.29}, "O7": {"Vzz_1e21_V_per_m2": 8.87, "asymmetry": 0.05, "Vzz_axis": "towards a neighbouring P", "isotope": "17O", "quadrupole_coupling_size_MHz": 5.49, "highest_NQR_line_MHz": 1.65}, "O8": {"Vzz_1e21_V_per_m2": 9.23, "asymmetry": 0.11, "Vzz_axis": "towards a neighbouring P", "isotope": "17O", "quadrupole_coupling_size_MHz": 5.72, "highest_NQR_line_MHz": 1.71}, "O9": {"Vzz_1e21_V_per_m2": 9.14, "asymmetry": 0.03, "Vzz_axis": "towards a neighbouring P", "isotope": "17O", "quadrupole_coupling_size_MHz": 5.66, "highest_NQR_line_MHz": 1.7}, "O10": {"Vzz_1e21_V_per_m2": 8.11, "asymmetry": 0.33, "Vzz_axis": "towards a neighbouring P", "isotope": "17O", "quadrupole_coupling_size_MHz": 5.02, "highest_NQR_line_MHz": 1.48}, "O11": {"Vzz_1e21_V_per_m2": 13.4, "asymmetry": 0.46, "Vzz_axis": "at 25° to its shortest bond (to P)", "isotope": "17O", "quadrupole_coupling_size_MHz": 8.28, "highest_NQR_line_MHz": 2.39}, "O12": {"Vzz_1e21_V_per_m2": 14.6, "asymmetry": 0.19, "Vzz_axis": "at 19° to its shortest bond (to P)", "isotope": "17O", "quadrupole_coupling_size_MHz": 9.04, "highest_NQR_line_MHz": 2.69}, "O13": {"Vzz_1e21_V_per_m2": 14.4, "asymmetry": 0.25, "Vzz_axis": "at 21° to its shortest bond (to P)", "isotope": "17O", "quadrupole_coupling_size_MHz": 8.91, "highest_NQR_line_MHz": 2.64}, "O14": {"Vzz_1e21_V_per_m2": 13.2, "asymmetry": 0.42, "Vzz_axis": "at 24° to its shortest bond (to P)", "isotope": "17O", "quadrupole_coupling_size_MHz": 8.15, "highest_NQR_line_MHz": 2.37}}}, "ground_state": {"method": "r²SCAN", "program": "dft", "energy_above_hull_meV_per_atom": 0, "magnetic_order": "none"}, "notes_on_the_results": {"notes": ["By Löwdin's projections, O12's p orbital along the axis of Vzz holds 1.47 electrons, and the two across it 1.81 each on average; O13's p orbital along the axis of Vzz holds 1.47 electrons, and the two across it 1.81 each on average; O4's p orbital along the axis of Vzz holds 1.47 electrons, and the two across it 1.81 each on average. These counts move charge from anions to cations, so they compare only between sites with like neighbours, and to about 0.03 electron. In our tests such counts followed large changes of a gradient, but not always those of about 10%.", "Where the asymmetry is near 1, Vzz's sign and axis say little.", "The remaining notes are on the crystal's structure and ground state.", "Learned potentials relaxed some other structures of this formula and put them higher, and DFT didn't calculate them, so one may still be lower."]}, "run_times": {"this_property": ["r²SCAN single point with electric field gradients (80 atoms, 36 k-points): 40 s on 16 vCPUs (AMD EPYC).", "r²SCAN single point (80 atoms, 36 k-points): 57 s on 16 vCPUs (AMD EPYC).", "Together these used 26 vCPU-minutes."]}}